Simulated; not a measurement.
{"formula": "Sr2RuO4", "space_group": "I4/mmm", "property": "sound speeds, the Debye temperature, and rough estimates of the thermal conductivity", "method": {"name": "Christoffel's equation for sound, starting from the crystal as relaxed in r²SCAN+D3", "program": "dft", "run_in": "r²SCAN+D3", "by_quantity": ["Debye temperature, longitudinal speed of sound, transverse speed of sound: r²SCAN+D3, from the elastic constants"], "in_general": "The elastic constants, from strained cells in the ground state's own method, give the speeds and the Debye temperature. Cahill's model gives the conductivity of a glass, and Slack's formula a rough one for the crystal, with no scattering calculated and the anharmonicity guessed from Poisson's ratio. In our test on 51 measured crystals, with r²SCAN's elastic constants, Slack's was typically off by a factor of 2.6, either way. The ground state's own program gives the stresses. Our own scripts fit the elastic constants to them, and apply the published formulas.", "caveats": ["The ground state's runs didn't search the filling of the open d or f shell, so a state of lower energy, perhaps with a gap, may have been missed."]}, "structure": {"cell": {"a": 3.879, "c": 12.646}, "sites": [["Sr", "4e", 0, 0, 0.3537], ["Ru", "2a", 0, 0, 0], ["O", "4c", 0, 0.5, 0], ["O", "4e", 0, 0, 0.1621]], "relaxed_in": "r²SCAN+D3", "starting_structure": "a measured one from the Crystallography Open Database"}, "values": {"longitudinal_sound_speed_of_a_polycrystal_in_km/s": 6.58, "shear_sound_speed_of_a_polycrystal_in_km/s": 3.67, "Debye_mean_of_the_sound_speeds_in_km/s": 4.05, "highest_sound_speed_in_any_direction_in_km/s": 7.39, "lowest_sound_speed_in_any_direction_in_km/s": 3.17, "acoustic_impedance_of_a_polycrystal_in_MRayl": 39.1, "Debye_temperature_from_the_elastic_constants_in_K": 505, "least_lattice_thermal_conductivity_at_300_K_by_Cahill's_model_in_W/(m_K)": 1.14, "lattice_thermal_conductivity_at_300_K_by_Slack's_formula_in_W/(m_K)": null}, "notes_on_the_results": {"notes": ["Sound, from the elastic constants by the DFT code's r²SCAN+D3: in a polycrystal 6.58 km/s lengthwise and 3.67 in shear, from a bulk modulus of 151 GPa, a shear modulus of 79.9 GPa and a density of 5.94 g/cm³. Its acoustic impedance is 39.1 MRayl.", "The three waves' speeds in km/s are 7.39, 3.31 and 3.17 along a; 6.62, 3.31 and 3.31 along c. Over all directions they range from 3.17 to 7.39.", "Debye temperature: 505 K, from a mean speed of 4.05 km/s, which is over the single crystal's directions and weights the slowest waves most.", "Cahill's model gives 1.14 W/(m K) at 300 K for the conductivity that its lattice would have as a glass, which is roughly the least that it could have.", "In r²SCAN+D3 it is a metal, whose electrons carry and scatter heat, so Slack's estimate is left out."]}, "run_times": {"this_calculation": ["r²SCAN+D3 relaxation in a fixed cell for the elastic constants, 5 runs (7 atoms, 18×18×18 k-mesh, spin-polarised): from 1.8 min (4 steps) to 5.9 min (5 steps) on 16 vCPUs, summing to 21 min."]}}